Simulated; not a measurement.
{"formula": "TmAgS2", "space_group": "I4_1md", "property": "elastic stiffness", "method": {"name": "r²SCAN, from the stresses under small strains with the atoms relaxed, at 0 K", "program": "our DFT code", "known_error": "In our tests of r²SCAN on semiconductors and insulators without moments, the bulk modulus was typically 6% from the measured one (167 crystals), and the shear modulus 4%, mostly too high (57)."}, "notes": ["The remaining notes are on the crystal's structure and ground state.", "A real form can lie above another if it is made at high pressure or temperature. DFT can also misrank two forms, as r²SCAN puts rutile above anatase, and hcp Co above bcc.", "Tm is calculated as trivalent, with its 4f electrons held in the core, so their moment and levels are left out. Its PAW file is pslibrary's, regenerated with an added f projector that was set by agreement with VASP.", "Tm's empty 4f level may really lie below the conduction band, and narrow the gap.", "r²SCAN puts Cu's and Ag's filled d levels too high, so such a compound's gap is typically 0.6 to 1.1 eV too narrow, and can close."], "caution": "Some of these results are doubtful; see the notes after them.", "structure": {"cell": {"a": 5.354, "c": 11.871}, "sites": [["Ag", "4a", 0, 0, 0], ["Tm", "4a", 0, 0, 0.4624], ["S", "4a", 0, 0, 0.233], ["S", "4a", 0, 0, 0.6876]], "relaxed_in": "r²SCAN", "starting_structure": "a calculated one from the Materials Project"}, "values": {"bulk_modulus_GPa": null, "shear_modulus_GPa": null, "young_modulus_GPa": null, "poisson_ratio": null, "elastically_stable": null, "elastic_constants_GPa": null, "density_g_per_cm3": 6.66}, "ground_state": {"method": "r²SCAN", "program": "our DFT code", "energy_above_hull_meV_per_atom": 18, "magnetic_order_without_4f_moments": "none"}, "notes_on_the_results": {"notes": ["A strain of about 1% moves atoms by up to 0.15 Å, too far for the stresses to be taken as linear in it, so there are no reliable elastic constants. The crystal is very soft along that motion, or unstable. Atoms of the site Ag move furthest, one of them roughly along a, under the strain ε₂ = −1%, ε₅ = +1.5% (x along a and y in the plane of a and b).", "A linear fit to the stresses all the same gives, in GPa, C₁₁ = 155, C₁₂ = 60.1, C₁₃ = 45.7, C₃₃ = 83.7, C₄₄ = 20.2, C₆₆ = 26.9 (atoms relaxed under strains of about 1%, x along a and y in the plane of a and b). Hill's mean of those gives a bulk modulus of 73.4 GPa and a shear modulus of 27.9 GPa. These numbers may be far off, and don't count as results.", "The remaining notes are on the crystal's structure and ground state.", "The crystal lies 18 meV per atom above another structure of this formula, one built by analogy in space group Pnma."]}, "run_times": {"this_property": ["Our DFT code, r²SCAN relaxation in a fixed cell for the elastic constants, 2 runs (8 atoms, 147 k-points): 20 s (6 steps) and 28 s (8 steps) on 16 vCPUs (AMD EPYC).", "Our DFT code, r²SCAN relaxation in a fixed cell for the elastic constants, 2 runs (8 atoms, 147 k-points, 4 steps): 26 to 29 s each on 4 vCPUs (AMD EPYC).", "Together these used 16 vCPU-minutes."]}}